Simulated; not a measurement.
{"formula": "FeCo4Pt", "space_group": "P6/mmm", "property": "band gap", "method": {"name": "HSE06, without phonons or spin–orbit coupling", "program": "dft", "known_error": "In our tests HSE06 closed several narrow gaps, of up to 0.3 eV, and an optical one of 0.75 eV. A zero can also be false where the real crystal has a lower symmetry."}, "notes": ["The remaining notes are on the crystal's structure and ground state.", "r²SCAN puts the magnetic metals Cr, Fe and Co too low in energy beside many of their compounds, so one that has been made can seem unstable, most of all where that element is among its competing phases.", "r²SCAN can give a metal moments that are too large, or that the real one lacks, and can choose the wrong order."], "values": {"band_gap_eV": 0.0}, "structure": {"cell": {"a": 4.051, "c": 5.04}, "sites": [["Fe", "1a", 0, 0, 0], ["Co", "4h", "1/3", "2/3", 0.2328], ["Pt", "1b", 0, 0, 0.5]], "relaxed_in": "r²SCAN", "starting_structure": "a calculated one from the Alexandria database"}, "ground_state": {"method": "r²SCAN", "program": "dft", "energy_above_hull_meV_per_atom": 94, "band_gap_eV": 0.0, "band_gap_with_spin_orbit_eV": 0.0, "magnetic_order": "ferromagnetic"}, "notes_on_the_results": {"notes": ["Neither spin has a gap at the Fermi level in HSE06."]}, "run_times": {"this_property": ["HSE06 single point with band energies (6 atoms, 294 k-points, bands at 12 k-points, spin-polarised): 74 s on 16 vCPUs (Intel Xeon).", "HSE06 single point (6 atoms, 294 k-points, spin-polarised): 22 s on 16 vCPUs (Intel Xeon).", "Together these used 26 vCPU-minutes."]}}